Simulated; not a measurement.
{"formula": "FeTiO3", "space_group": "R-3", "property": "how the gap and the moments change with volume and pressure", "method": {"name": "a calculation under pressure, starting from the crystal as relaxed in r²SCAN", "program": "VASP 6.6.1", "run_in": "r²SCAN", "as_run": ["VASP calculated the response to pressure, in r²SCAN."], "in_general": "The crystal is held at 2% less and more volume, or 1% if its gap is narrow, with its shape and atoms relaxed, in the ground state's own method and magnetic order. The gap is that method's own, and not a hybrid's. No slope counts where the two sides differ widely, as when another band edge or spin state takes over. Our DFT code or VASP gives each cell's forces, stress, moments and levels. Our DFT code relaxes the atoms, and our own scripts do so for VASP, whose stress they correct for its cutoff. They also choose the cells and take differences."}, "structure": {"cell": {"a": 5.084, "c": 13.747}, "sites": [["Fe", "6c", 0, 0, 0.149], ["Ti", "6c", 0, 0, 0.3503], ["O", "18f", 0.0134, 0.3632, 0.9198]], "relaxed_in": "r²SCAN", "starting_structure": "a measured one from the Crystallography Open Database"}, "values": {"gap's_slope_with_the_logarithm_of_the_volume_in_eV": 0.54, "gap's_slope_with_pressure_in_meV_per_GPa": -2.7, "least_direct_gap's_slope_with_the_logarithm_of_the_volume_in_eV": 0.09, "growth_of_the_moments_for_1%_more_volume_in_%": -0.11, "bulk_modulus_under_hydrostatic_pressure_in_GPa": 201}, "notes_on_the_results": {"notes": ["VASP calculated the response to pressure, in r²SCAN.", "Under pressure: with 1% less and more volume (steps of 0.01 in ln V), and the shape and atoms relaxed, in the same magnetic order, the pressure changes by +2.06 and −1.97 GPa, which is a bulk modulus of 201 GPa. Each 1% of volume changes a by 0.27% and c by 0.46%.", "The r²SCAN gap changes by −5 meV when squeezed and by +6 meV when stretched, so dE/d ln V is 0.54 eV and dE/dP is −2.7 meV per GPa.", "The least direct gap changes by −1 meV when squeezed and by +1 meV when stretched, so its dE/d ln V is 0.09 eV and its dE/dP is −0.4 meV per GPa.", "The integral of the spin density's size, which is 0.84 μB per atom, changes by +0.09% when squeezed and by −0.12% when stretched, so d ln m/d ln V is −0.11. The net moment doesn't change."]}, "run_times": {"this_calculation": ["The learned potential PET-OMat, finite-difference Hessian to precondition DFT's relaxation, 5 runs (10 atoms): 9 to 11 s each on 4 vCPUs (Intel Xeon), summing to 49 s.", "VASP, r²SCAN relaxation in a fixed cell, 5 runs (10 atoms, 432 k-points, spin-polarised): from 12 min (2 steps) to 17 min (3 steps) on 16 vCPUs (Intel Xeon), summing to 72 min.", "VASP, r²SCAN single point with band energies, 3 runs (10 atoms, 432 k-points, bands at 249 k-points, spin-polarised): 16 to 22 min each on 16 vCPUs, summing to 56 min.", "Together these used 34 vCPU-hours."]}}